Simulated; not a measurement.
{"formula": "CaCo3Ge2", "space_group": "P6/mmm", "property": "Bader charges", "method": {"name": "r²SCAN, with Bader's analysis of the density", "program": "our DFT code", "known_error": "In our tests on over 100 crystals, our DFT code's and VASP's mean charges of an element differed by 0.01 e in the median, and by about 0.3 e at most, in perchlorates, where our DFT code's match a calculation with all the electrons."}, "notes": ["A Bader charge is not an oxidation state: in a salt it's usually smaller, and in an alloy it also counts how the atoms share the space.", "Our own script averages the atoms' charges, and gives any maximum of the density on a bond between two like atoms of a non-metal or metalloid to those atoms.", "Electrons between the atoms, as in an electride, count as an atom's unless the density has a maximum there.", "The remaining notes are on the crystal's structure and ground state.", "r²SCAN puts the magnetic metals Cr, Fe and Co too low in energy beside many of their compounds, so one that has been made can seem unstable, most of all where that element is among its competing phases.", "r²SCAN can give a metal moments that are too large, or that the real one lacks, and can choose the wrong order."], "structure": {"cell": {"a": 5.254, "c": 3.703}, "sites": [["Ca", "1a", 0, 0, 0], ["Co", "3g", 0.5, 0, 0.5], ["Ge", "2c", "1/3", "2/3", 0]], "relaxed_in": "r²SCAN", "starting_structure": "a calculated one from the Alexandria database"}, "values": {"mean_charges_e": {"Ca": 1.37, "Co": -0.26, "Ge": -0.29}, "mean_basin_volumes_Å3": {"Ca": 12.8, "Co": 14.7, "Ge": 15.9}}, "ground_state": {"method": "r²SCAN", "program": "our DFT code", "energy_above_hull_meV_per_atom": 140, "magnetic_order": "antiferromagnetic"}, "run_times": {"this_property": ["Our DFT code, r²SCAN single point with Bader charges (12 atoms, 700 k-points, spin-polarised): 24 s on 16 vCPUs (Intel Xeon)."]}}